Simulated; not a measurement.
{"formula": "Na6MnTe4", "space_group": "P6_3mc", "property": "surface energy and band edges", "of": {"face": "(1 0 -1 1)", "terminations": ["half a plane of Na, with NaTe2 at 0.45 Å beneath it as cut", "half a plane of Na, with Te at 1.35 Å beneath it as cut"]}, "method": {"name": "r²SCAN+rVV10 on a slab", "program": "dft"}, "notes": ["Those differ slightly, which adds to the error of any difference between the runs, and can by itself fail a check.", "The cut leaves half of one plane on each side, and a face that ends in a whole plane can have very different values.", "The cut breaks 12.1 Na–Te (3.03 to 3.51 Å) and 0.9 Mn–Te (2.71 Å) bonds per nm², for the two new faces together.", "The slab's two sides differ, so its energy and stress are their means, and any pair of numbers is in the order of the terminations.", "The slab is bare and stoichiometric. A learned potential (PET-OMat) chose its cut.", "The values leave out spin–orbit coupling.", "The remaining notes are on the crystal's structure and ground state.", "Without a U, the gap in r²SCAN+rVV10 of a compound with moments on an open d shell can be several times too narrow.", "With spin–orbit coupling a gap in r²SCAN+rVV10 is usually too narrow, so it needn't be nearer the real one than the gap without.", "r²SCAN+rVV10 can choose the wrong magnetic order, or give one to a crystal that really has none."], "caution": "Some of these results are doubtful; see the notes after them.", "values": {"mean_surface_energy_J_per_m2": null, "ionisation_energy_eV": null, "electron_affinity_eV": null}, "structure": {"cell": {"a": 9.999, "c": 7.62}, "sites": [["Na", "6c", 0.1498, 0.8502, 0], ["Na", "6c", 0.4738, 0.5262, 0.3271], ["Mn", "2b", "1/3", "2/3", 0.7056], ["Te", "2b", "1/3", "2/3", 0.0644], ["Te", "6c", 0.1842, 0.8158, 0.5964]], "relaxed_in": "r²SCAN+rVV10", "starting_structure": "a measured one from the Crystallography Open Database", "slab": {"atoms": 176, "thickness_A": 22.9, "surface_cell": {"a": 12.57, "b": 18.92, "gamma": 104.1}}}, "ground_state": {"method": "r²SCAN+rVV10", "program": "dft", "energy_above_hull_meV_per_atom": 6, "magnetic_order": "antiferromagnetic"}, "notes_on_the_results": {"notes": ["As cut, the slab has an electric field inside, from a polar cut or from charge that passes between its sides, and it wasn't relaxed. Another termination of this face needn't have one. Such a field tilts a slab's levels, and makes its energy depend on its thickness. So its figures are unreliable, and none is given as a value.", "The remaining notes are on the crystal's structure and ground state.", "The ground state's band edges weren't searched for again with spin–orbit coupling, so its gap with that may be too wide."], "on_the_method": {"known_error": "None applies, since it gives no value."}}, "run_times": {"this_property": ["The learned potential PET-OMat, first guess at the structure, which DFT may not use (44 atoms): 9 s on 4 vCPUs (AMD EPYC).", "The learned potential PET-OMat, screening and relaxations of candidate slabs, 6 runs: from 12 s (at most 96 atoms) to 6.3 min (at most 165 atoms, 3 faces) on 16 vCPUs (AMD EPYC), summing to 23 min.", "r²SCAN+rVV10 relaxation in a fixed cell, 3 runs (spin-polarised, cell with vacuum, 4 steps): from 3.0 min (88 atoms, 4 k-points) to 7.6 min (132 atoms, 4 k-points) on 16 vCPUs (AMD EPYC), summing to 16 min.", "r²SCAN+rVV10 relaxation in a fixed cell (220 atoms, 2 k-points, spin-polarised, cell with vacuum, 4 steps): 5.7 min on 32 vCPUs (AMD EPYC).", "r²SCAN+rVV10 single point, 15 runs (spin-polarised): from 30 s (44 atoms, 12 k-points) to 24 min (88 atoms, 36 k-points, cell with vacuum) on 16 vCPUs, summing to 80 min.", "r²SCAN+rVV10 single point, 5 runs (spin-polarised): from 4.3 min (220 atoms, 4 k-points, cell with vacuum) to 43 min (176 atoms, 15 k-points, cell with vacuum) on 32 vCPUs, summing to 96 min.", "r²SCAN+rVV10 single point with band energies, 2 runs (spin-polarised): 38 s (44 atoms, 16 k-points, bands at 1 k-point) and 16 min (132 atoms, 4 k-points, bands at 14 k-points, cell with vacuum) on 16 vCPUs (AMD EPYC).", "r²SCAN+rVV10 single point with band energies (220 atoms, 4 k-points, bands at 14 k-points, spin-polarised, cell with vacuum): 40 min on 32 vCPUs (Intel Xeon).", "HSE06 single point (44 atoms, 4 k-points, spin-polarised): 61 s on 32 vCPUs (AMD EPYC).", "PBEsol+U single point (44 atoms, 3 k-points, spin-polarised): 31 s on 4 vCPUs (AMD EPYC).", "HSE06 single point (44 atoms, 4 k-points, spin-polarised): 22 min on 32 vCPUs (AMD EPYC).", "HSE06 single point, 2 runs (1 k-point, spin-polarised, cell with vacuum): 3.7 min (88 atoms) and 9.8 min (132 atoms) on 16 vCPUs (AMD EPYC).", "Together these used 127 vCPU-hours.", "These runs were for 5 cuts of its faces together."]}}